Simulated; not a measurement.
{"formula": "LiV(PO4)F", "space_group": "P-1", "property": "magnetic ground state among collinear orders", "method": {"name": "r²SCAN+U (U = 1 eV on V)", "program": "dft", "known_error": "On oxides and halides with a U in our tests, it told rightly whether a magnet has a net moment or is an antiferromagnet in 158 of 184, missed measured ordered moments by 0.3 μB on average, and gave an order to 10 of 11 that really have none. Its competing phases and elements may have used one too. Put on one zero, their energies agreed within 0.13 meV per atom in nine of ten, but about one magnetic run in fifty ended in another state."}, "notes": ["The moments are spins alone, and a site's is that within a sphere whose radius is about 0.4 of its atom's shortest bond.", "A label such as V1 counts that element's sites, in the structure's order.", "In our tests on oxides, the gap in r²SCAN with a U missed measured ones by 0.5 eV on average, and was about as often too wide as too narrow."], "caution": "Some of these results are doubtful; see the notes after them.", "values": {"magnetic_order": "ferromagnetic", "kind_of_order_is_decided_in_this_method": false, "net_moment_μB_per_formula_unit": 2.0, "magnetisation_T": 0.27, "site_moments_μB": {"V1": 1.54, "V2": 1.56}, "list_of_orders": [{"order": "parallel spins", "energy_meV_per_magnetic_atom": 0}, {"order": "spins opposed in all of the V1–V2 pairs at 3.64 Å, all of the V1–V1 pairs at 5.16 Å and all at 5.31 Å", "energy_meV_per_magnetic_atom": 0.0}, {"order": "spins opposed in all of the V1–V2 pairs at 3.64 Å, all of the V1–V1 pairs at 5.16 Å and none at 5.31 Å", "energy_meV_per_magnetic_atom": 0.5}]}, "structure": {"cell": {"a": 5.157, "b": 5.307, "c": 7.282, "alpha": 106.8, "beta": 108.91, "gamma": 97.96}, "sites": [["Li", "2i", 0.268, 0.6173, 0.1886], ["V", "1a", 0, 0, 0], ["V", "1b", 0, 0, 0.5], ["P", "2i", 0.3217, 0.6403, 0.7648], ["O", "2i", 0.1236, 0.6623, 0.8878], ["O", "2i", 0.2487, 0.7847, 0.6096], ["O", "2i", 0.3101, 0.3405, 0.6581], ["O", "2i", 0.3685, 0.2424, 0.0782], ["F", "2i", 0.1357, 0.9297, 0.2649]], "relaxed_in": "r²SCAN+U (U = 1 eV on V)", "starting_structure": "a calculated one from the Materials Project"}, "ground_state": {"method": "r²SCAN+U", "program": "dft", "energy_above_hull_meV_per_atom": 0}, "notes_on_the_results": {"notes": ["By their coarse meshes of k-points, the list's energies can be several meV off.", "The lowest orders that were compared lie within 1 meV per magnetic atom of each other, so in this method the crystal would order only below about 10 K, if at all, unless other pairs of spins couple more strongly.", "The magnetic order is undecided, since the lowest states are too close to rank with confidence. One of them has opposed spins and no net moment, and the values are for another.", "This is the lowest state found from 14 collinear starts. The list's distances and energies, per V, are from rougher runs with fewer k-points, on the structure relaxed from parallel spins. With the full k-points, and relaxed only where that promised a gain, the best other state lies within 0.1 meV per V of it. The gap depends on the order: in r²SCAN+U and on the same k-points, another state, with opposed spins and no net moment, has a gap that is 0.29 eV wider. The list leaves out further states, from +0.6 up.", "The electrons with a U may settle in several states, and this is the lowest that a search found in this cell."]}}